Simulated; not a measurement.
{"formula": "Ba2Cu3O4F2", "space_group": "I4/mmm", "property": "refractive index and optical absorption", "method": {"name": "r²SCAN by independent particles, moved to HSE06's gap, without excitons, local fields, phonons or spin–orbit coupling", "program": "dft", "known_error": "We have no test on magnets, and in our tests on 54 other crystals with direct gaps over 1.2 eV, it missed the refractive index measured below the gap by 3% on average."}, "notes": ["The onsets share the error of HSE06's gap. In our tests on nine magnetic oxides of copper, HSE06's gap was always wider than the measured one, by 1.4 eV on average.", "Coordinates of k are in the reciprocal axes of the conventional cell.", "The remaining notes are on the crystal's structure and ground state.", "r²SCAN can choose the wrong magnetic order, or give one to a crystal that really has none."], "caution": "Some of these results are doubtful; see the notes after them.", "structure": {"cell": {"a": 5.458, "c": 10.837}, "sites": [["Ba", "4e", 0, 0, 0.3186], ["Cu", "2a", 0, 0, 0], ["Cu", "4c", 0, 0.5, 0], ["O", "8h", 0.2477, 0.2477, 0], ["F", "4d", 0, 0.5, 0.25]], "relaxed_in": "r²SCAN", "starting_structure": "a calculated one from the Open Quantum Materials Database"}, "values": {"refractive_index_at_long_wavelengths": 2.01, "electronic_permittivity": 4.06, "refractive_index_at_589_nm": 2.12, "refractive_index_at_589_nm_by_polarisation": {"across c": 2.27, "along c": 1.76}, "birefringence_at_long_wavelengths": 0.4, "birefringence_at_589_nm": 0.517, "abbe_number": null, "onset_of_direct_absorption_at_1_per_μm_eV": 3.51, "onset_above_band_gap_eV": 1.02, "onset_of_direct_absorption_at_10_per_μm_eV": 3.51, "direct_absorption_at_589_nm_per_μm": 0, "efficiency_of_an_ideal_solar_cell_0.5_μm_thick_by_direct_absorption_percent": 0.8}, "ground_state": {"method": "r²SCAN", "program": "dft", "energy_above_hull_meV_per_atom": 39, "magnetic_order": "ferrimagnetic", "kind_of_order_is_decided_in_this_method": false}, "notes_on_the_results": {"notes": ["Every transition is moved up by 2.36 eV, which makes the least direct gap 3.51 eV, as in HSE06. The band gap in HSE06 is 2.49 eV, and without phonons nothing is absorbed between the two.", "The transition across r²SCAN's least direct gap, at the zone-boundary point k = (0.5, 0, 0.5), is weak: its Kane energy 2|p|²/m is 0.96 eV, as a mean over polarisations (1.4 across c and 0.00 along c). The first transition at that point whose mean Kane energy is 1 eV or more lies 0.44 eV higher. But absorption is strong just above that gap, so the transition across the least direct gap doesn't describe the edge.", "Some polarisation reaches 1 per μm at 3.51 eV, and at 3.87 eV all of them do, a spread of 0.35 eV. By axis, it is first reached at 3.51 eV across c and 3.87 eV along c.", "Up to 11 eV, the mean ε₂, smoothed by 0.1 eV, has peaks of 9.1 at 4.0 eV and 3.2 at 8.4 eV.", "The mean index rises by 0.0938 from 656 to 486 nm, for an Abbe number of 11.9, which doesn't count, since with phonons the crystal would absorb some of that light across its indirect gap.", "Sunlight (AM1.5G) offers 6.3 mA/cm² above the band gap of 2.49 eV, of which a film 500 nm thick on a mirror, with no reflection at its front, absorbs 0.4 by direct transitions. With only the radiative loss of a perfect absorber with that gap, a film's efficiency would be 0.8%. With so indirect a gap a real film also absorbs with a phonon's help, as silicon does, and could be far more efficient. That is as uncertain as the absorption near the edge.", "The shift exceeds the gap that it corrects, so the strength of the absorption near the edge is uncertain. Where that absorption is strong, the index is uncertain too, even at long wavelengths. In a magnet one shift for all transitions is crude, and those within an ion's own shell, which colour many such crystals, are missing.", "The order of its spins splits polarisations that the given structure makes alike, so the spread of the onsets is unsure, and the birefringence may owe something to that order.", "The remaining notes are on the crystal's structure and ground state.", "The magnetic order is undecided, since the lowest states are too close to rank with confidence.", "Without a U, the gap in r²SCAN of a compound with moments on an open d shell can be several times too narrow."]}, "run_times": {"this_property": ["HSE06 single point with band energies (11 atoms, 48 k-points, bands at 4 k-points, spin-polarised): 43 s on 16 vCPUs (AMD EPYC).", "r²SCAN single point with independent-particle optics, 2 runs (11 atoms, 256 k-points, spin-polarised): 85 s (1 k-point for the optics, 25 empty bands) and 21 min (45 empty bands, k·p interpolation between the k-points) on 4 vCPUs (AMD EPYC).", "Together these used 1.7 vCPU-hours."]}}